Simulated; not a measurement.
{"formula": "KPdUSe3", "space_group": "Cmcm", "property": "electric field gradients and quadrupole couplings", "method": {"name": "r²SCAN+rVV10", "program": "dft", "known_error": "In our tests on 74 crystals, none a known magnet or with a U, 83 quadrupole couplings lay typically 10% from the measured ones, but small ones can be far off, and in four salts with nearly degenerate d orbitals Fe's Mössbauer splittings were mostly 1.6 to 3 times too large."}, "notes": ["The gradients are for atoms at rest. Vzz is the tensor's principal value of largest size. A coupling is the size of eQVzz/h, for the isotope's tabulated quadrupole moment Q (Stone, IAEA, INDC(NDS)-0833, 2021). A site's number counts its element's sites in the structure's order.", "Spin–orbit coupling is left out, which can move the gradients at and beside U. In our tests it moved some heavy elements' by next to nothing, and Bi's in Bi₂Se₃ by over half.", "The gradients are those of the magnetic state, whose order, uneven filling of the orbitals or slight distortion can give a site a gradient or an asymmetry that the structure's symmetry forbids. Where it makes a site's atoms differ, the largest is given. An NQR line leaves out the hyperfine field of that order, which would split it.", "The remaining notes are on the crystal's structure and ground state.", "A partly filled 5f shell has several states in r²SCAN, and a calculation can end in one that is up to 0.1 eV per atom above the lowest, with another gap and another ranking of the magnetic orders.", "The ground state's moments on uranium are the spins alone, without the orbital moments that spin–orbit coupling brings. The real moments on uranium, and their order, may be quite different, or they may vanish.", "r²SCAN puts the filled 5f levels of uranium too high and the empty ones too low, so the real gap may be much wider than r²SCAN's.", "r²SCAN+rVV10 can choose the wrong magnetic order, or give one to a crystal that really has none."], "caution": "Some of these results are doubtful; see the notes after them.", "structure": {"cell": {"a": 4.1, "b": 14.202, "c": 10.522}, "sites": [["K", "4c", 0, 0.2521, 0.25], ["Pd", "4c", 0, 0.5383, 0.25], ["U", "4a", 0, 0, 0], ["Se", "4c", 0, 0.9325, 0.25], ["Se", "8f", 0, 0.3679, 0.5472]], "relaxed_in": "r²SCAN+rVV10", "starting_structure": "a calculated one from the Open Quantum Materials Database"}, "values": {"sites": {"K": {"Vzz_1e21_V_per_m2": -0.51, "asymmetry": 0.39, "Vzz_axis": "along b", "isotope": "39K", "quadrupole_coupling_size_MHz": 0.751, "highest_NQR_line_MHz": 0.385}, "Pd": {"Vzz_1e21_V_per_m2": null}, "U": {"Vzz_1e21_V_per_m2": null}, "Se1": {"Vzz_1e21_V_per_m2": 11.0, "asymmetry": 0.43}, "Se2": {"Vzz_1e21_V_per_m2": 8.19, "asymmetry": 0.17}}}, "ground_state": {"method": "r²SCAN+rVV10", "program": "dft", "energy_above_hull_meV_per_atom": 0, "magnetic_order": "antiferromagnetic"}, "notes_on_the_results": {"notes": ["In 10²¹ V/m², Vzz comes out as +1.16 (asymmetry 0.90) at Pd. That isn't given as a value, since it's what is left of large parts that cancel, on which our codes have disagreed.", "In 10²¹ V/m², Vzz comes out as +11.6 (asymmetry 0.23) at U. That isn't given as a value, since the f shell may be partly filled, and this calculation can't be relied on for which of its orbitals are filled.", "Where the asymmetry is near 1, Vzz's sign and axis say little.", "The remaining notes are on the crystal's structure and ground state.", "The ground state's band edges weren't searched for again with spin–orbit coupling, so its gap with that may be too wide."]}, "run_times": {"this_property": ["r²SCAN+rVV10 single point with electric field gradients (24 atoms, 96 k-points, spin-polarised): 15 min on 16 vCPUs (AMD EPYC)."]}}